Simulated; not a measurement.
{"formula": "RbMnVCl6", "space_group": "C2", "property": "refractive index and optical absorption", "method": {"name": "r²SCAN+U+rVV10 by independent particles, moved to HSE06's gap, without excitons, local fields, phonons or spin–orbit coupling", "program": "dft", "known_error": "We have no test on magnets, and in our tests on 54 other crystals with direct gaps over 1.2 eV, it missed the refractive index measured below the gap by 3% on average."}, "notes": ["In a magnet one shift for all transitions is crude, and those within an ion's own shell, which colour many such crystals, are missing.", "The onsets share the error of HSE06's gap. In our tests on 44 magnetic insulators of 3d metals, HSE06 missed the measured gap, mostly an edge of absorption, by 0.7 eV on average, and was usually too wide.", "Coordinates of k are in the reciprocal axes of the conventional cell.", "The remaining notes are on the crystal's structure and ground state.", "The crystal's structure is within 0.1 Å of space group P312.", "In our tests on five chlorides and bromides, the gap in r²SCAN with a U was up to 1.5 eV too narrow.", "r²SCAN+U+rVV10 can choose the wrong magnetic order, or give one to a crystal that really has none.", "With a U, an order of the d orbitals can distort a crystal far more than it really does."], "caution": "Some of these results are doubtful; see the notes after them.", "values": {"refractive_index_at_long_wavelengths": 1.72, "electronic_permittivity": 2.95, "refractive_index_at_589_nm": 1.76, "refractive_index_at_589_nm_by_polarisation": {"at 13° from c": 1.73, "at 13° from a": 1.77, "along b": 1.77}, "birefringence_at_long_wavelengths": 0.028, "birefringence_at_589_nm": 0.04, "abbe_number": null, "onset_of_direct_absorption_at_1_per_μm_eV": 2.76, "onset_above_band_gap_eV": 0.13, "onset_of_direct_absorption_at_10_per_μm_eV": 5.52, "direct_absorption_at_589_nm_per_μm": 0, "efficiency_of_an_ideal_solar_cell_0.5_μm_thick_by_direct_absorption_percent": 5.0}, "structure": {"cell": {"a": 6.4, "b": 11.09, "c": 7.186, "beta": 90.35}, "sites": [["Rb", "2a", 0, 0, 0], ["Mn", "2b", 0, 0.3331, 0.5], ["V", "2b", 0, 0.6674, 0.5], ["Cl", "4c", 0.125, 0.5075, 0.6969], ["Cl", "4c", 0.1727, 0.8105, 0.6947], ["Cl", "4c", 0.1951, 0.1795, 0.6931]], "relaxed_in": "r²SCAN+U+rVV10 (U = 1.7 eV on Mn and 1 eV on V)", "starting_structure": "a calculated one from the Alexandria database"}, "ground_state": {"method": "r²SCAN+U+rVV10", "program": "dft", "energy_above_hull_meV_per_atom": 25, "magnetic_order": "ferromagnetic", "kind_of_order_is_decided_in_this_method": false}, "notes_on_the_results": {"notes": ["Every transition is moved up by 1.31 eV, which makes the least direct gap 2.69 eV, as in HSE06. The band gap in HSE06 is 2.63 eV, and without phonons nothing is absorbed between the two.", "The transition across r²SCAN+U+rVV10's least direct gap, at the zone-boundary point k = (0, 1, 0.5), is forbidden or nearly so: its Kane energy 2|p|²/m is under 0.01 eV. No transition at that point up to 3.0 eV higher has a mean Kane energy of 1 eV.", "Some polarisation reaches 1 per μm at 2.72 eV, but from 3.35 to 3.85 eV none does, and only at 3.96 eV do they all. The first polarisation lies along b and the last nearly perpendicular to the ab plane, 90° apart. In between, the strongest absorption falls back to 0.00 per μm, at 3.50 eV.", "Up to 10 eV, the mean ε₂, smoothed by 0.1 eV, has peaks of 0.29 at 3.1 eV, 0.55 at 4.4 eV, 2.9 at 6.7 eV and 2.7 at 8.1 eV.", "The mean index rises by 0.0432 from 656 to 486 nm, for an Abbe number of 17.6, which doesn't count, since the crystal absorbs at or near those wavelengths.", "Sunlight (AM1.5G) offers 4.7 mA/cm² above the band gap of 2.63 eV, of which a film 500 nm thick on a mirror, with no reflection at its front, absorbs 2.4 by direct transitions. With only the radiative loss of a perfect absorber with that gap, a film's efficiency would be 5.0%.", "A weaker band lies below the main absorption, and the onset at 1 per μm may be either's.", "The remaining notes are on the crystal's structure and ground state.", "The crystal's relaxation began in space group P312 with 9 atoms in the primitive cell, and didn't keep that symmetry.", "The magnetic order is undecided, since the lowest states are too close to rank with confidence."]}, "run_times": {"this_property": ["HSE06 single point with band energies (9 atoms, 36 k-points, bands at 4 k-points, spin-polarised): 92 s on 16 vCPUs (Intel Xeon).", "r²SCAN+U+rVV10 single point with independent-particle optics (9 atoms, 160 k-points, 80-point k-mesh for the optics, 99 bands, k·p interpolation between the k-points, spin-polarised): 28 s on 16 vCPUs (AMD EPYC).", "r²SCAN+U+rVV10 single point with independent-particle optics (9 atoms, 160 k-points, 1 k-point for the optics, 25 empty bands, spin-polarised): 40 s on 16 vCPUs (AMD EPYC).", "Together these used 43 vCPU-minutes."]}}